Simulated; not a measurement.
{"formula": "Cu2TiSe3", "space_group": "C2/m", "property": "elastic stiffness", "method": {"name": "r²SCAN, from the stresses under strains of about 1% with the atoms relaxed, at 0 K", "program": "dft", "known_error": "In our tests of r²SCAN on semiconductors and insulators without moments, the bulk modulus was typically 6% from the measured one (167 crystals), and the shear modulus 4%, mostly too high (57). The strained cells have tetrahedra with Blöchl's correction."}, "notes": ["The constants are the independent ones, in Voigt's notation, with x along a and y in the plane of a and b.", "The first three moduli are a polycrystal's, as Hill's means of Reuss's and Voigt's bounds, and they give the sound speeds and the Debye temperature. The hydrostatic bulk modulus is a single crystal's, in the limit of zero pressure. The minimum conductivity is Cahill's estimate of what vibrations alone would carry in the same solid fully disordered, at high temperature, and isn't the crystal's.", "An elastically stable crystal can still have unstable vibrations.", "The remaining notes are on the crystal's structure and ground state.", "r²SCAN puts Cu's and Ag's filled d levels too high, so such a compound's gap is typically 0.6 to 1.1 eV too narrow, and can close."], "values": {"bulk_modulus_GPa": 55.5, "shear_modulus_GPa": 29.0, "young_modulus_GPa": 74.0, "poisson_ratio": 0.28, "elastically_stable": true, "elastic_constants_GPa": {"C11": 116, "C12": 37.9, "C13": 28.7, "C22": 115, "C23": 40.2, "C33": 86.5, "C44": 26.0, "C55": 30.3, "C66": 23.0, "C15": 16.9, "C25": 10.3, "C35": 11.7, "C46": 0.2}, "density_g_per_cm3": 5.83, "hydrostatic_bulk_modulus_GPa": 51.9, "bulk_modulus_bounds_GPa": [51.9, 59.0], "shear_modulus_bounds_GPa": [28.1, 29.9], "universal_anisotropy_index": 0.46, "bulk_over_shear_modulus": 1.91, "young_moduli_along_x_y_z_GPa": [94.8, 90.6, 68.8], "linear_compressibilities_along_x_y_z_per_TPa": [6.32, 4.36, 8.56], "longitudinal_sound_speed_km_per_s": 4.02, "transverse_sound_speed_km_per_s": 2.23, "mean_sound_speed_km_per_s": 2.48, "debye_temperature_K": 274, "minimum_lattice_thermal_conductivity_W_per_m_K": 0.65}, "structure": {"cell": {"a": 18.724, "b": 3.758, "c": 6.691, "beta": 95.09}, "sites": [["Cu", "4i", 0.0418, 0, 0.1635], ["Cu", "4i", 0.2898, 0, 0.5626], ["Ti", "4i", 0.3532, 0, 0.9427], ["Se", "4i", 0.0901, 0, 0.8431], ["Se", "4i", 0.2448, 0, 0.2107], ["Se", "4i", 0.4172, 0, 0.6409]], "relaxed_in": "r²SCAN", "starting_structure": "a calculated one, made by putting other elements into a structure from the Materials Project or the Crystallography Open Database and relaxing it with the learned potential PET-OMat"}, "ground_state": {"method": "r²SCAN", "program": "dft", "energy_above_hull_meV_per_atom": 0, "magnetic_order": "none"}, "run_times": {"this_property": ["r²SCAN relaxation in a fixed cell for the elastic constants, 9 runs (12 atoms, 2,025 k-points): from 55 s to 2.3 min (both of those: 6 steps) on 16 vCPUs (AMD EPYC), summing to 13 min.", "r²SCAN single point for the elastic constants (12 atoms, 2,025 k-points): 63 s on 16 vCPUs (AMD EPYC).", "Together these used 3.6 vCPU-hours."]}}